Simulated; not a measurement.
{"formula": "Mg5Pd3", "space_group": "P-62m", "property": "relaxed structure and formation energy", "method": {"name": "r²SCAN", "program": "dft", "known_error": "On alloys and other crystals with few anions or none in our tests, it missed measured formation enthalpies by 0.05 eV per atom and volumes by 1.5% on average. Its competing phases and elements may have used any of our builds. Put on one zero, their energies agreed within 0.13 meV per atom in nine of ten, but about one magnetic run in fifty ended in another state."}, "notes": ["A learned potential took the relaxation's first steps, and DFT finished it. No distortion of lower symmetry was looked for, except any that an order of spins or orbitals brings, so the crystal may be unstable against one.", "The hull is built from a list of measured and predicted phases of these elements, in the same method. Most of those were relaxed by a learned potential and then loosely by DFT, which in a few left the potential's cell as it was.", "In our tests the cohesive energies of 22 transition metals missed by 0.4 eV per atom on average, and a compound carries its elements' errors in proportion.", "The states at the Fermi level are averaged over about 0.1 eV.", "A label such as Mg1 counts that element's sites, in the structure's order.", "The formation energy is relative to hcp Mg and fcc Pd (ferromagnetic in r²SCAN, unlike the real metal; the moments lower that metal by about 10 meV per Pd atom)."], "values": {"formation_energy_eV_per_atom": -0.536, "energy_above_hull_meV_per_atom": 40, "cohesive_energy_eV_per_atom": 3.14, "band_gap_eV": 0.0, "states_at_fermi_level_per_eV_per_atom": 0.34, "unenhanced_sommerfeld_coefficient_mJ_per_K2_per_mol_of_atoms": 0.8, "density_g_per_cm3": 5.33, "volume_Å3_per_atom": 17.16, "magnetic_order": "none", "dimensions_of_bonding": 3, "is_polar": false, "nearest_neighbours_Å": {"Mg–Pd": 2.73}, "neighbours": {"Mg1": "6 Pd at 2.73 Å and 5 Mg (3 at 2.86 and 2 at 2.92 Å)", "Mg2": "6 Pd (4 at 2.84 and 2 at 3.17 Å) and 6 Mg (2 at 2.86, 2 at 2.92 and 2 at 3.08 Å)", "Pd": "10 Mg (4 at 2.73, 4 at 2.84 and 2 at 3.17 Å) and 2 Pd at 2.92 Å"}, "lowest_mixture_of_other_formulas": [{"formula": "Mg2Pd", "space_group": "Fd-3m", "share_of_atoms": 0.75, "formation_energy_eV_per_atom": -0.528, "structure_is_from": "the Materials Project"}, {"formula": "MgPd", "space_group": "Pm-3m", "share_of_atoms": 0.25, "formation_energy_eV_per_atom": -0.717, "structure_is_from": "the Materials Project"}], "energy_above_that_mixture_meV_per_atom": 40}, "structure": {"cell": {"a": 7.364, "c": 2.923}, "sites": [["Mg", "2c", "1/3", "2/3", 0], ["Mg", "3f", 0.2412, 0, 0], ["Pd", "3g", 0.6228, 0, 0.5]], "relaxed_in": "r²SCAN", "before_relaxation": {"source": "a calculated one from the Alexandria database", "space_group": "P-62m", "cell": {"a": 7.4, "c": 2.963}, "sites": [["Mg", "2c", "1/3", "2/3", 0], ["Mg", "3f", 0.2408, 0, 0], ["Pd", "3g", 0.6257, 0, 0.5]]}}, "notes_on_the_results": {"notes": ["Another structure of this formula, one from Alexandria in space group I4/mcm, lies 4 meV per atom above the crystal, which counts as a tie, and its volume is about 3% larger.", "No lower state came from starting with parallel spins."]}, "run_times": {"relaxation_and_ground_state": ["The learned potential PET-MAD, first guess at the structure, which DFT may not use (8 atoms): 11 s on 4 vCPUs (AMD EPYC).", "r²SCAN single point, 5 runs (8 atoms): from 13 s (300 k-points, light settings) to 25 s (833 k-points) on 4 vCPUs (Intel Xeon), summing to 96 s.", "r²SCAN relaxation (8 atoms, 325 k-points, 5 steps): 26 s on 4 vCPUs (Intel Xeon).", "r²SCAN single point with band energies (8 atoms, 351 k-points, bands at 156 k-points): 29 s on 4 vCPUs (Intel Xeon).", "Together these used 11 vCPU-minutes."]}}